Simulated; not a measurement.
{"formula": "Sr2PdCu4Sb3", "space_group": "P-4m2", "property": "relaxed structure and formation energy", "method": {"name": "r²SCAN", "program": "dft", "known_error": "On compounds other than oxides and halides in our tests, it missed measured formation enthalpies by 0.06 eV per atom and volumes by 1.6% on average. Its competing phases and elements may have used any of our builds. Put on one zero, their energies agreed within 0.13 meV per atom in nine of ten, but about one magnetic run in fifty ended in another state."}, "notes": ["A learned potential took the relaxation's first steps, and DFT finished it. No distortion of lower symmetry was looked for, except any that an order of spins or orbitals brings, so the crystal may be unstable against one.", "The values with spin–orbit coupling rest on a further run, with no atom moved. All the others leave it out.", "The hull is built from a list of measured and predicted phases of these elements, in the same method. Most of those were relaxed by a learned potential and then loosely by DFT, which in a few left the potential's cell as it was.", "In our tests the cohesive energies of 22 transition metals missed by 0.4 eV per atom on average, and a compound carries its elements' errors in proportion.", "The states at the Fermi level are averaged over about 0.1 eV.", "A label such as Cu1 counts that element's sites, in the structure's order.", "The formation energy is relative to fcc Sr (ferromagnetic in r²SCAN, unlike the real metal; the moments lower that metal by about 8 meV per Sr atom), fcc Pd (ferromagnetic in r²SCAN, unlike the real metal; the moments lower that metal by about 10 meV per Pd atom), fcc Cu and rhombohedral Sb.", "Our list of phases has no other structure of this formula, so none was compared."], "values": {"formation_energy_eV_per_atom": -0.525, "energy_above_hull_meV_per_atom": 65, "cohesive_energy_eV_per_atom": 3.62, "band_gap_eV": 0.0, "states_at_fermi_level_per_eV_per_atom": 0.23, "unenhanced_sommerfeld_coefficient_mJ_per_K2_per_mol_of_atoms": 0.55, "density_g_per_cm3": 7.12, "volume_Å3_per_atom": 21.02, "magnetic_order": "none", "formation_energy_with_spin_orbit_eV_per_atom": -0.523, "band_gap_with_spin_orbit_eV": 0.0, "states_at_fermi_level_with_spin_orbit_per_eV_per_atom": 0.24, "dimensions_of_bonding": 3, "is_polar": false, "nearest_neighbours_Å": {"Cu–Sb": 2.57, "Pd–Cu": 2.6, "Sr–Sb": 3.38}, "neighbours": {"Sr": "6 Sb (4 at 3.38 and 2 at 3.45 Å), 8 Cu (4 at 3.39 and 4 at 3.50 Å) and 2 Pd at 3.45 Å", "Pd": "4 Cu at 2.60 Å, 4 Sb at 3.13 Å and 4 Sr at 3.45 Å [distorted cuboctahedron]", "Cu1 and Cu2": "4 Sb at 2.64 Å, 4 Cu at 3.13 Å and 4 Sr at 3.50 Å", "Cu3": "3 Sb (1 at 2.57 and 2 at 2.60 Å), 2 Pd at 2.60 Å and 4 Sr at 3.39 Å", "Sb1": "4 Cu at 2.60 Å, 4 Pd at 3.13 Å and 4 Sr at 3.45 Å [distorted cuboctahedron]", "Sb2": "5 Cu (1 at 2.57 and 4 at 2.64 Å) and 4 Sr at 3.38 Å"}, "lowest_mixture_of_other_formulas": [{"formula": "SrCuSb", "space_group": "P6_3/mmc", "share_of_atoms": 0.5, "formation_energy_eV_per_atom": -0.835, "structure_is_from": "the Materials Project"}, {"formula": "Cu", "share_of_atoms": 0.233}, {"formula": "SrPd2Sb2", "space_group": "P4/nmm", "share_of_atoms": 0.167, "formation_energy_eV_per_atom": -0.828, "structure_is_from": "the Materials Project"}, {"formula": "PdSb2", "space_group": "Pa-3", "share_of_atoms": 0.1, "formation_energy_eV_per_atom": -0.344, "structure_is_from": "the Materials Project"}], "energy_above_that_mixture_meV_per_atom": 65}, "structure": {"cell": {"a": 4.428, "c": 10.719}, "sites": [["Sr", "2g", 0, 0.5, 0.2471], ["Pd", "1a", 0, 0, 0], ["Cu", "1c", 0.5, 0.5, 0.5], ["Cu", "1d", 0, 0, 0.5], ["Cu", "2g", 0, 0.5, 0.8734], ["Sb", "1b", 0.5, 0.5, 0], ["Sb", "2g", 0, 0.5, 0.634]], "relaxed_in": "r²SCAN", "before_relaxation": {"source": "a calculated one from the Alexandria database", "space_group": "P-4m2", "cell": {"a": 4.466, "c": 10.796}, "sites": [["Sr", "2g", 0, 0.5, 0.2468], ["Pd", "1a", 0, 0, 0], ["Cu", "1c", 0.5, 0.5, 0.5], ["Cu", "1d", 0, 0, 0.5], ["Cu", "2g", 0, 0.5, 0.8731], ["Sb", "1b", 0.5, 0.5, 0], ["Sb", "2g", 0, 0.5, 0.6339]]}}, "notes_on_the_results": {"notes": ["No lower state came from starting with parallel spins."]}, "run_times": {"relaxation_and_ground_state": ["The learned potential PET-MAD, first guess at the structure, which DFT may not use (10 atoms): 13 s on 4 vCPUs (AMD EPYC).", "r²SCAN single point, 5 runs (10 atoms): from 24 s (144 k-points, light settings) to 51 s (432 k-points) on 4 vCPUs (Intel Xeon), summing to 3.2 min.", "r²SCAN relaxation (10 atoms, 196 k-points, 6 steps): 10 s on 16 vCPUs (AMD EPYC).", "r²SCAN single point with band energies (10 atoms, 256 k-points, bands at 121 k-points): 15 s on 16 vCPUs (AMD EPYC).", "r²SCAN single point with density of states (10 atoms, 147 k-points, 1,176-point k-mesh for the density of states): 22 s on 16 vCPUs (Intel Xeon).", "r²SCAN+SOC single point with density of states (10 atoms, 147 k-points, 1,176-point k-mesh for the density of states): 59 s on 16 vCPUs (Intel Xeon).", "Together these used 42 vCPU-minutes."]}}